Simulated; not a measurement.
{"formula": "Cs6K3GaSb4", "space_group": "P6_3/mmc", "property": "relaxed structure and formation energy", "method": {"name": "r²SCAN+rVV10", "program": "dft"}, "notes": ["A learned potential took the relaxation's first steps, and DFT finished it. No distortion of lower symmetry was looked for, except any that an order of spins or orbitals brings, so the crystal may be unstable against one.", "The values with spin–orbit coupling rest on a further run, with no atom moved. All the others leave it out.", "The hull is built from a list of measured and predicted phases of these elements, in the same method. Most of those were relaxed by a learned potential and then loosely by DFT, which in a few left the potential's cell as it was.", "A label such as Sb1 counts that element's sites, in the structure's order.", "The formation energy is relative to bcc Cs, bcc K, α-Ga and rhombohedral Sb.", "Our list of phases has no other structure of this formula, so none was compared.", "Without spin–orbit coupling, a narrow gap in r²SCAN+rVV10 of a compound of Sb, Te, Hg or Tl can be too wide as well as too narrow."], "values": {"formation_energy_eV_per_atom": -0.632, "energy_above_hull_meV_per_atom": 0, "cohesive_energy_eV_per_atom": 2.18, "band_gap_eV": 1.04, "gap_is_direct": true, "least_direct_gap_eV": 1.04, "density_g_per_cm3": 4.13, "volume_Å3_per_atom": 42.3, "magnetic_order": "none", "formation_energy_with_spin_orbit_eV_per_atom": -0.634, "band_gap_with_spin_orbit_eV": 0.99, "least_direct_gap_with_spin_orbit_eV": 0.99, "dimensions_of_bonding": 3, "is_polar": false, "nearest_neighbours_Å": {"Ga–Sb": 2.65, "K–Sb": 3.57, "Cs–K": 3.74}, "neighbours": {"Cs": "3 K (1 at 3.74 and 2 at 4.20 Å), 5 Sb (1 at 4.00, 2 at 4.01 and 2 at 4.17 Å), 5 Cs (2 at 4.05, 2 at 4.08 and 1 at 4.79 Å) and 1 Ga at 4.07 Å", "K": "4 Sb (2 at 3.57 and 2 at 3.64 Å), 6 Cs (2 at 3.74 and 4 at 4.20 Å), 2 K at 3.91 Å and 1 Ga at 4.05 Å", "Ga": "3 Sb at 2.65 Å, 3 K at 4.05 Å and 6 Cs at 4.07 Å", "Sb1": "6 K at 3.64 Å and 6 Cs at 4.00 Å [icosahedron]", "Sb2": "1 Ga at 2.65 Å, 2 K at 3.57 Å and 8 Cs (4 at 4.01 and 4 at 4.17 Å)"}, "lowest_mixture_of_other_formulas": [{"formula": "Cs6GaSb3", "space_group": "P2_1/m", "share_of_atoms": 0.612, "formation_energy_eV_per_atom": -0.63, "structure_is_from": "the Materials Project"}, {"formula": "CsK2Sb", "space_group": "Fm-3m", "share_of_atoms": 0.245, "formation_energy_eV_per_atom": -0.595, "structure_is_from": "the Materials Project"}, {"formula": "K9GaSb4", "space_group": "P6_3/mmc", "share_of_atoms": 0.143, "formation_energy_eV_per_atom": -0.568, "structure_is_by_analogy": true}], "energy_above_that_mixture_meV_per_atom": -20}, "measured": ["Measured at an unlisted temperature: a = 10.972 Å and c = 11.501 Å (Somer et al., Zeitschrift für Kristallographie 195, 101, 1991; COD 8104444). The relaxed volume is 1.2% smaller. In the measured cell, the relaxed fractional coordinates put every atom within 0.01 Å of its measured place.", "Measured: density 4.075 g/cm³ (hexagonal, calculated from X-ray cell).", "Measured: volume 42.82 Å³/atom (diffraction)."], "structure": {"cell": {"a": 10.93, "c": 11.45}, "sites": [["Cs", "12k", 0.2098, 0.4196, 0.5406], ["K", "6h", 0.1191, 0.2382, 0.25], ["Ga", "2c", "1/3", "2/3", 0.25], ["Sb", "2a", 0, 0, 0], ["Sb", "6h", 0.4731, 0.9462, 0.25]], "relaxed_in": "r²SCAN+rVV10", "before_relaxation": {"source": "a measured one from the Crystallography Open Database", "space_group": "P6_3/mmc", "cell": {"a": 10.972, "c": 11.501}, "sites": [["Cs", "12k", 0.2098, 0.4196, 0.5415], ["K", "6h", 0.1187, 0.2374, 0.25], ["Ga", "2c", "1/3", "2/3", 0.25], ["Sb", "2a", 0, 0, 0], ["Sb", "6h", 0.4728, 0.9456, 0.25]]}}, "notes_on_the_results": {"notes": ["The relaxed crystal is itself among the listed phases, one from the Materials Project, and the Materials Project or the COD lists a sample in its space group.", "No moments survive from a start with parallel spins.", "The band gap is direct, at Γ."], "on_the_method": {"known_error": "On compounds with a large volume per atom in our tests, it missed measured formation enthalpies by 0.06 eV per atom and volumes by 1.7% on average. Its competing phases and elements may have used any of our builds. Put on one zero, their energies agreed within 0.13 meV per atom in nine of ten, but about one magnetic run in fifty ended in another state."}}, "run_times": {"relaxation_and_ground_state": ["r²SCAN+rVV10 single point (28 atoms, 18 k-points, spin-polarised): 22 s on 16 vCPUs (AMD EPYC).", "r²SCAN+rVV10 single point (28 atoms, 2×2×2 k-mesh): 18 s on 4 vCPUs (AMD EPYC).", "r²SCAN+rVV10 relaxation, 2 runs (28 atoms): 18 s (18 k-points, 5 steps) and 23 s (4×4×4 k-mesh, 2 steps) on 16 vCPUs (AMD EPYC).", "r²SCAN+rVV10 single point with band energies, 2 runs (28 atoms, 18 k-points): 18 s (bands at 18 k-points) and 18 s (bands at 3 k-points) on 16 vCPUs (AMD EPYC).", "r²SCAN+rVV10+SOC single point with band energies (28 atoms, 2×2×2 k-mesh, bands at 7 k-points): 32 s on 16 vCPUs (AMD EPYC).", "Together these used 36 vCPU-minutes."]}}